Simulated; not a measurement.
{"formula": "Mg2Rh5SiP2", "space_group": "P4/mbm", "property": "Bader charges", "method": {"name": "r²SCAN, with Bader's analysis of the density", "program": "our DFT code", "known_error": "In our tests on over 100 crystals, our DFT code's and VASP's mean charges of an element differed by 0.01 e in the median, and by about 0.3 e at most, in perchlorates, where our DFT code's match a calculation with all the electrons."}, "notes": ["A Bader charge is not an oxidation state: in a salt it's usually smaller, and in an alloy it also counts how the atoms share the space.", "Our own script averages the atoms' charges, and gives any maximum of the density on a bond between two like atoms of a non-metal or metalloid to those atoms.", "Electrons between the atoms, as in an electride, count as an atom's unless the density has a maximum there."], "values": {"mean_charges_e": {"Mg": 1.66, "Rh": -0.59, "Si": 0.35, "P": -0.35}, "mean_basin_volumes_Å3": {"Mg": 5.4, "Rh": 18.0, "Si": 13.5, "P": 13.5}}, "structure": {"cell": {"a": 9.186, "c": 3.348}, "sites": [["Mg", "4g", 0.1712, 0.6712, 0], ["Rh", "2c", 0, 0.5, 0.5], ["Rh", "8j", 0.0734, 0.2045, 0.5], ["Si", "2a", 0, 0, 0], ["P", "4g", 0.3705, 0.8705, 0]], "relaxed_in": "r²SCAN", "starting_structure": "a calculated one from the Alexandria database"}, "ground_state": {"method": "r²SCAN", "program": "our DFT code", "energy_above_hull_meV_per_atom": 94, "magnetic_order": "none"}, "run_times": {"this_property": ["Our DFT code, r²SCAN single point with Bader charges (20 atoms, 324 k-points): 48 s on 16 vCPUs (Intel Xeon)."]}}